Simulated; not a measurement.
{"formula": "Na4LiCoF8", "space_group": "Cmmm", "property": "electric field gradients and quadrupole couplings", "method": {"name": "r²SCAN+U (U = 2.3 eV on Co)", "program": "dft", "known_error": "In our tests on 74 crystals, none a known magnet or with a U, 83 quadrupole couplings lay typically 10% from the measured ones, but small ones can be far off, and in four salts with nearly degenerate d orbitals Fe's Mössbauer splittings were mostly 1.6 to 3 times too large."}, "notes": ["The gradients are for atoms at rest. Vzz is the tensor's principal value of largest size. A coupling is the size of eQVzz/h, for the isotope's tabulated quadrupole moment Q (Stone, IAEA, INDC(NDS)-0833, 2021). A site's number counts its element's sites in the structure's order.", "The gradients are those of the magnetic state, whose order, uneven filling of the orbitals or slight distortion can give a site a gradient or an asymmetry that the structure's symmetry forbids. Where it makes a site's atoms differ, the largest is given. An NQR line leaves out the hyperfine field of that order, which would split it.", "The remaining notes are on the crystal's structure and ground state.", "In our tests on five chlorides and bromides, the gap in r²SCAN with a U was up to 1.5 eV too narrow. We have tested no fluoride, whose gap may be several eV too narrow.", "r²SCAN+U can choose the wrong magnetic order, or give one to a crystal that really has none."], "caution": "The crystal's structure or ground state is in some doubt; see the notes after the results.", "structure": {"cell": {"a": 6.508, "b": 9.038, "c": 6.315}, "sites": [["Na", "8m", 0.25, 0.25, 0.2398], ["Li", "2a", 0, 0, 0], ["Co", "2d", 0, 0, 0.5], ["F", "4i", 0, 0.2122, 0], ["F", "4j", 0, 0.217, 0.5], ["F", "8o", 0.1976, 0, 0.2772]], "relaxed_in": "r²SCAN+U (U = 2.3 eV on Co)", "starting_structure": "a calculated one, made by putting other elements into a structure from the Materials Project or the Crystallography Open Database and relaxing it with the learned potential PET-OMat"}, "values": {"sites": {"Na": {"Vzz_1e21_V_per_m2": -0.9, "asymmetry": 0.7, "Vzz_axis": "at 49° to its shortest bond (to F)", "isotope": "23Na", "quadrupole_coupling_size_MHz": 2.27, "highest_NQR_line_MHz": 1.22}, "Li": {"Vzz_1e21_V_per_m2": -0.24, "asymmetry": 0.46, "isotope": "7Li", "quadrupole_coupling_size_MHz": 0.234, "highest_NQR_line_MHz": 0.121}, "Co": {"Vzz_1e21_V_per_m2": 21.4, "asymmetry": 0.18, "isotope": "59Co", "quadrupole_coupling_size_MHz": 217, "highest_NQR_line_MHz": 46.4}, "F1": {"Vzz_1e21_V_per_m2": -0.64, "asymmetry": 0.34}, "F2": {"Vzz_1e21_V_per_m2": 6.2, "asymmetry": 0.18}, "F3": {"Vzz_1e21_V_per_m2": 7.51, "asymmetry": 0.03}}}, "ground_state": {"method": "r²SCAN+U", "program": "dft", "energy_above_hull_meV_per_atom": 36, "magnetic_order": "antiferromagnetic", "kind_of_order_is_decided_in_this_method": false}, "notes_on_the_results": {"notes": ["The remaining notes are on the crystal's structure and ground state.", "The magnetic order is undecided, since the lowest states are too close to rank with confidence.", "The electrons with a U may settle in several states, and this is the lowest that a search found in this cell."]}, "run_times": {"this_property": ["r²SCAN+U single point with electric field gradients (28 atoms, 96 k-points, spin-polarised): 21 s on 16 vCPUs (Intel Xeon)."]}}